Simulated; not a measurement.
{"film": "amorphous In–Ga oxide (In:Ga = 3:1)", "defect": "one added H", "series": "Added H atoms in amorphous In–Ga oxide (In:Ga = 3:1), from site to site", "method": "Plane-wave PAW DFT in our DFT code, at the one k-point (¼, ¼, ¼) and at the film's own fixed lattice. r²SCAN found the structures, with the middle of a smooth cutoff at 330 eV in the searches and then at 540 eV. HSE06, DD-PBE0 and HISS are single points at those structures, at 510 eV. DD-PBE0 has 1/ε∞ = 0.255 of exact exchange, by the film's calculated ε∞, and HISS is a double range-separated hybrid. An even number of electrons was relaxed without spin, and then tested for a lower magnetic state in r²SCAN, but in the hybrids only at saddles with a narrow gap. \"HSE06, relaxed\" is no single point, but has each structure converged again in HSE06. At each charge DFT relaxed starting structures about the site, and for a full shell that stayed there a learned potential proposed more. The lowest form at the site was taken, which needn't be the lowest in the cell. Where hops were searched, it then settled, step by step, into any lower minimum that it reaches with its electrons kept, either over less than 0.2 eV or, if that minimum is no hop away, by a way no higher than its lowest hop. Values are for the settled form unless they say otherwise. H was searched throughout one sphere, of radius 3.5 Å about an O, so its forms lie at different places. At +1 it's a hydroxyl. At −1 it was searched as H⁻ on metal, and separately as a hydroxyl beside two electrons that metals trap within 4.2 Å of the H, and a level takes the lower of those in each method unless it says otherwise. That second search mostly began by drawing two metals together as the O between them made way. It had no learned potential, hops or settling, so how fast its form arises is unknown, and charge 0 wasn't started from it. A formation energy has the Fermi level at the conduction edge, counts O from ½O₂ and H from ½H₂ at rest, and has Kumagai and Oba's correction for a charge's images. A level (q/q′) is the Fermi level at which those charges tie. Levels are counted from the same method's conduction edge in the perfect cell, with its atoms at rest, so a negative one is in the gap and a positive one in the band. That edge is at Γ, from a 2×2×2 mesh. Electrons that spread over more than a quarter of the atoms are the band's, and give no value. Atoms' shares and charges, lengths and harmonic wavenumbers are r²SCAN's. A free energy adds the ideal gas and three modes for each atom that comes or goes, and no other change in the film's vibrations or edges. To see whether the glass itself had relaxed, each full shell's form was undone, with any missing O put back in the best of up to 25 holes. A form one hop away wasn't, and may include such a gain. It's the end of one of the lowest few hops, and others may end lower. In, Ga and Zn count as bonded to O within 2.65, 2.35 and 2.5 Å, and to H within 2.45, 2.2 and 2.25. A bond to O is broken or made if it passes that by 0.15 Å on both sides. Coordinates are in Å from the O, the vacant site, the H or the middle of two H.", "film's_making": "The film is modelled by 8 cubic, periodic and stoichiometric cells of 180 atoms, with no surface and no hydrogen of their own. A learned potential cooled each from a melt, at 10 K/ps from 1,900 to 700 K, at no pressure. r²SCAN relaxed the cells to zero pressure, though a cube keeps a shear stress of about 1 GPa, and aged them: it put a vacancy (neutral, and +2) or a proton at each O, or a hydride beside each metal atom, relaxed, undid that and relaxed again, and kept any form that was over 0.04 eV lower with no O–O or metal–metal bond. A wider search can still find lower ones. A sputtered or ALD film isn't made so, and its structure may differ.", "known_errors": "At 34 sites r²SCAN's search was repeated with twice the effort and another seed. Of their 60 forms, 49 kept their energy within 0.05 eV. Seven came out lower, by up to 0.4 eV (about 30% of r²SCAN's gap), and four higher, by up to 0.75. Forms in five compositions were relaxed again in cells eight times as large, in r²SCAN at the lower cutoff and with no new search. Some bare vacancies then gave their electrons to the band, and fell by 0.4 to 1.5 eV (30% of r²SCAN's gap or more), so the small cell can hold forms that a film wouldn't. They were all three neutral ones whose filled level lay within 0.3 eV of the conduction edge, three of 13 from there to 0.7, and seven of nine at +1 within 0.6, but none of 13 deeper forms. With electrons kept at the defect, 39 levels moved by 0.05 eV (root mean square; 4% of that gap), and 81 formation energies by 0.06, but 20 others, in which more than five atoms move over 0.5 Å, by 0.18 (15%). At the same structures, 16 r²SCAN levels differed in VASP by 0.04 eV, and 40 formation energies by 0.07 (root mean squares; 3 and 5% of the gap). From each method's conduction edge, 29 levels lay on average 0.57 eV higher in r²SCAN than in the RPA with G₀W₀'s edge, and 0.40 higher in HSE06 (19 and 14% of G₀W₀'s gap). DD-PBE0's and HISS's differed from the RPA's by 2 and 5% of it (root mean squares), though their gaps are 17% wider. Those tests were made before the hydroxyl was searched at −1. With about twice the starts its energy stayed within 0.05 eV at 17 of 24 sites, fell at six, by up to 0.3 eV (about 25% of r²SCAN's gap), and rose at one, by 0.4. A site then also starts from the whole cell's other minima, which lowered about one in eight, by a median of 0.3 eV and up to 1.2. Others may be missed by as much. In cells eight times as large, 20 forms with two electrons trapped beside one H were relaxed again too. Five of the nine whose filled level lay over r²SCAN's conduction edge or within 0.3 eV of it gave them to the band, but none of 11 deeper ones. With their electrons kept, their levels moved by 0.05 eV (root mean square; 3% of r²SCAN's gap). With the hydroxyl, 13 r²SCAN levels differed in VASP by 0.02 eV (2% of the gap), and 11 lay on average 0.57 eV over the RPA's, HSE06's 0.36 over, DD-PBE0's 0.04 under and HISS's 0.06 over (19, 12, 1 and 2% of G₀W₀'s gap). The correction for images puts its whole charge at the H, which by a model of two point charges lowers its level by about 0.02 eV.", "lab_check": "We found no measured thermodynamic level or formation energy of this defect in an amorphous film, so those and their trends with composition are unchecked. r²SCAN and HSE06 make H a shallow donor in crystalline ZnO, In₂O₃ and β-Ga₂O₃, as H or muonium is observed to be, while DD-PBE0 and HISS put its (+1/−1) level 0.3 eV under β-Ga₂O₃'s conduction edge. In dense amorphous InGaZnO₄ each method makes the lowest H⁺ stabler than the lowest H⁻ up to the conduction edge, in all eight cells, and in HSE06 no neutral atom was stable at any of 58 sites, as measured carriers and muons imply. A hydroxyl beside two trapped electrons, which was searched after that check, is stabler than the cell's lowest H⁺ at the edge in one of them in DD-PBE0 and HISS, and in none in r²SCAN or HSE06. With no bar set, H⁻'s filled level there (at the 50 or so sites where it stood out from the valence band) was on average 27% shallower in HSE06 than a measured state that grows with H but may be OH's, and 3 to 6% deeper in HISS and DD-PBE0. Five of hydrogen's harmonic wavenumbers in crystalline ZnO and In₂O₃ were 5.3% from measured ones in r²SCAN (root mean square, with the stretches' anharmonicity taken out), which just misses our bar of 5%. HSE06's gap of amorphous InGaZnO₄ is 21% under measured ones, and DD-PBE0's and HISS's are 8 to 9% over.", "cell": {"atoms": "In54 Ga18 O108", "side_Å": 13.27, "film's_density_g/cm³": 6.51}, "site": "cell 1, site 148, an O that was chosen at random, apart from its cell's others", "cell's_gap_eV": {"r²SCAN": 1.26, "HSE06": 2.26, "DD-PBE0": 3.0, "HISS": 3.22, "HSE06, relaxed": 2.33}, "calculated_static_permittivity_in_the_correction": 15.0, "charges": [{"charge": "+1", "starting_structures": "59, of which 5 went to another place or bonding", "hydrogen_is": "a hydroxyl", "hydrogen": [{"nearest_O_Å": 0.978, "next_O_Å": 1.88, "between_those_O_Å": 2.82, "nearest_O's_metals": "Ga at 1.91 Å (5 O), Ga at 1.95 Å (5 O)", "Bader_charge_e": 0.59}], "from_the_chosen_site_Å": 2.98, "film's_change": {"furthest_move": "O by 0.49 Å", "bonds_broken": "1 In–O"}, "atoms_within_3.5_Å_xyz": "H 0.00 0.00 0.00; O 0.64 -0.74 -0.10; O -1.18 1.40 -0.43; Ga 2.39 -0.01 0.12; O 1.61 1.56 -0.85; In -0.04 1.26 -2.17; Ga -0.13 -2.52 0.13; In -2.52 0.17 0.50; O -1.94 -1.69 -0.35; O 0.18 -2.46 2.02; O 2.55 1.26 1.51; O -2.06 -0.18 2.49; O -0.53 -0.47 -3.15; In 1.36 2.91 0.82", "H's_wavenumbers_cm⁻¹": [3416, 1172, 766], "formation_energy_eV": {"r²SCAN": -1.23, "HSE06": -1.11, "DD-PBE0": -0.8, "HISS": -0.81, "HSE06, relaxed": -1.05}, "of_which_the_images'_correction_in_r²SCAN_eV": 0.09, "to_add_for_a_free_energy_eV": {"for its H, against 0.05 bar of H₂": {"100 °C": 0.45, "250 °C": 0.57}}}, {"charge": "0", "searched_without": "any start from the hydroxyl beside trapped electrons, which with one electron may be a form too, and the lowest", "starting_structures": "2, of which 2 gave electrons to the conduction band", "no_form": "r²SCAN found none here, and the hybrids weren't tried."}, {"charge": "−1", "searched_as": "H⁻ on metal", "starting_structures": "45, of which 4 went to another place or bonding and 18 gave electrons to the conduction band", "hydrogen_is": "H on metal", "hydrogen": [{"nearest_O_Å": 2.28, "its_metals": "In at 1.69 Å (4 O)", "Bader_charge_e": -0.34}], "from_the_chosen_site_Å": 2.13, "film's_change": {"furthest_move": "O by 1.19 Å", "move_over_0.5_Å": "5 O and 1 In", "bonds_broken": "4 In–O and 1 Ga–O", "bonds_made": "3 In–O and 1 Ga–O"}, "atoms_within_3.5_Å_xyz": "H 0.00 0.00 0.00; In -0.79 -1.41 0.50; Ga 1.19 1.93 -0.04; O -0.61 2.10 -0.65; O 2.09 0.49 -1.07; O 1.98 0.91 1.54; O 0.13 -2.35 -1.35; O -0.63 -0.47 2.64; In 1.32 -0.81 -2.52; O 2.14 -2.12 0.79; O -2.82 -1.47 -0.12; Ga 1.04 0.15 3.04; Ga -1.10 1.78 -2.48; O -2.17 0.14 -2.53; O 0.24 0.73 -3.29; In 3.35 -0.36 0.45; In -1.42 3.01 1.10", "H's_wavenumbers_cm⁻¹": [1933, 621, 485], "highest_filled_Kohn–Sham_level_with_over_8%_on_H,_where_near_or_over_the_valence_edge_eV": {"r²SCAN": -1.08, "HSE06": -1.89, "DD-PBE0": -2.62, "HISS": -2.71}, "formation_energy_eV": {"r²SCAN": 1.9, "HSE06": 1.83, "DD-PBE0": 1.5, "HISS": 1.51}, "of_which_the_images'_correction_in_r²SCAN_eV": 0.07}, {"charge": "−1", "searched_as": "a hydroxyl beside two trapped electrons", "starting_structures": "97, of which 71 gave electrons to the conduction band, 4 trapped their charge elsewhere in the film and 8 went to another place or bonding", "hydrogen_is": "a hydroxyl", "hydrogen": [{"nearest_O_Å": 0.966, "next_O_Å": 2.4, "between_those_O_Å": 3.06, "nearest_O's_metals": "Ga at 2.03 Å (6 O), In at 2.29 Å (6 O), In at 2.32 Å (4 O)", "Bader_charge_e": 0.57}], "trapped_electrons": {"of_the_highest_filled_level": "In with 4 O has 23% (and gains 0.60 e), In with 5 O has 11% (and gains 0.32 e)", "closest_of_those_metals": "In–In at 3.05 Å, against 3.25 in the perfect film"}, "from_the_chosen_site_Å": 3.04, "film's_change": {"furthest_move": "O by 3.52 Å", "move_over_0.5_Å": "6 O and 2 In", "bonds_broken": "8 In–O and 1 Ga–O", "bonds_made": "7 In–O and 1 Ga–O"}, "atoms_within_3.5_Å_xyz": "H 0.00 0.00 0.00; O 0.95 0.11 0.14; O -1.24 0.81 -1.88; O -2.08 -0.78 1.00; O -0.69 2.38 0.59; In 1.13 2.23 -0.70; Ga 2.23 -0.70 -1.21; In -0.53 -1.79 2.05; In -2.56 -0.49 -1.03; O 0.72 -1.64 -2.26; O 1.68 0.90 -2.24; O -0.38 0.25 2.92; O 0.05 -3.05 0.37; In -2.04 1.26 1.94; In 2.40 0.24 1.94; O 1.58 -1.78 2.25; O 3.45 0.26 -0.01; In -0.01 0.25 -3.47", "H's_wavenumbers_cm⁻¹": [3724, 724, 666], "trapped_electrons'_Kohn–Sham_level_eV": {"r²SCAN": 0.14, "HSE06": -0.24, "DD-PBE0": -0.88, "HISS": -0.57, "HSE06, relaxed": -0.51}, "formation_energy_eV": {"r²SCAN": 1.1, "HSE06": 1.02, "DD-PBE0": 0.72, "HISS": 0.96, "HSE06, relaxed": 0.96}, "of_which_the_images'_correction_in_r²SCAN_eV": 0.05, "relaxed_at_+1,_in_r²SCAN_at_the_lower_cutoff": {"over_the_form_given_at_+1_eV": 0.56, "film's_furthest_atom_from_its_first_place_Å": 3.17}}], "level_(+1/−1)_from_the_conduction_edge_eV": {"r²SCAN": 1.16, "HSE06": 1.06, "DD-PBE0": 0.76, "HISS": 0.88, "HSE06, relaxed": 1.0}, "that_level_with_each_form_at_−1_eV": {"searched as H⁻ on metal": {"r²SCAN": 1.56, "HSE06": 1.47, "DD-PBE0": 1.15, "HISS": 1.16}, "searched as a hydroxyl beside two trapped electrons": {"r²SCAN": 1.16, "HSE06": 1.06, "DD-PBE0": 0.76, "HISS": 0.88, "HSE06, relaxed": 1.0}}, "stable_charge_at_the_conduction_edge,_before_any_hop": {"r²SCAN": "+1", "HSE06": "+1", "DD-PBE0": "+1", "HISS": "+1", "HSE06, relaxed": "+1"}, "those_methods_agree_on_it": true, "notes": ["In the first form at −1, relaxing in HSE06 led to another structure, with a move of 0.7 Å, so that has no value.", "In the first form at −1, the film doesn't go back once the defect is undone, but in r²SCAN stays 0.19 eV over where it began.", "In the second form at −1, in r²SCAN and HSE06, the highest filled level lies over the conduction edge or within 0.3 eV of it, so in a larger cell the band may take its electrons.", "In the second form at −1, the film doesn't go back once the defect is undone, but in r²SCAN stays 0.46 eV over where it began."], "note_on_the_runs": "A run of rough relaxations has up to four, with the time of all and the steps of the longest.", "run_times": ["rough r²SCAN relaxations of a search, in our DFT code, 31 runs (180 to 181 atoms): 103 to 701 s each on 8 vCPUs (AMD EPYC).", "relaxations with a learned potential, and not DFT, 2 runs (181 atoms): 7 to 9 s each on one shared H100.", "r²SCAN relaxation and single point, in our DFT code, 5 runs (180 to 181 atoms): 188 to 692 s each on 8 vCPUs (AMD EPYC, Intel Xeon).", "single points in HSE06, DD-PBE0, HISS, with the search for lower states, in our DFT code, 3 runs (180 to 181 atoms): 39 to 48 s each on one H200.", "HSE06 relaxation and single point, in our DFT code, 3 runs (180 to 181 atoms): 22 to 31 s each on one H200.", "r²SCAN force constants by finite differences, in our DFT code, 3 runs (181 atoms): 217 to 979 s each on 8 vCPUs (AMD EPYC, Intel Xeon).", "the molecule H₂ in each method, in our DFT code (2 atoms): 44 s on one H200.", "rough r²SCAN relaxations of a search, in our DFT code, 27 runs (180 to 181 atoms): 152 to 2,607 s each on 4 vCPUs (AMD EPYC, Intel Xeon).", "single points in HSE06, DD-PBE0, HISS, with the search for lower states, in our DFT code (181 atoms): 41 s on one H100.", "HSE06 relaxation and single point, in our DFT code (181 atoms): 24 s on one H100.", "rough r²SCAN relaxations of a search, in our DFT code (180 atoms): 10 s on one H200.", "r²SCAN relaxation and single point, in our DFT code (180 atoms): 19 s on one H200.", "single points in r²SCAN, HSE06, DD-PBE0, HISS, with the search for lower states, in our DFT code (180 atoms): 139 s on one H200.", "single points in HSE06, with the search for lower states, in our DFT code (180 atoms): 42 s on one H200."]}